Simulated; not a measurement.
{"formula": "Cd2TeSe", "space_group": "I-42d", "property": "band gap's change with temperature", "method": {"name": "the non-adiabatic theory of Allen, Heine and Cardona, with r²SCAN's electrons and harmonic phonons from displaced atoms in a supercell, and a learned potential's thermal expansion", "program": "VASP 6.6.1, with our DFT code for the Born charges, the electronic permittivity and the expansion's effect on the gap; UPET 0.3.1 for the learned potentials; phonopy 4.13.0 to test the phonons; and our own scripts for the force constants, the longest polar waves, Fröhlich's estimate and the expansion", "known_error": "In our tests on tetrahedral group IV, III–V and II–VI semiconductors, 12 slopes near 300 K were typically 12% off measurement, mostly too gentle, and 15 zero-point shifts 40% off (most against the values in Miglio et al., arXiv:2011.12765), mostly too large in size, but other crystals may err far more: in LiH the method missed nearly all of the gap's measured fall from 0 to 300 K."}, "notes": ["Each shift, and each change of the cell, is from the static crystal, whose atoms are at rest. A band edge's shift is positive upward in energy. The edges' wave vectors are the ground state's, and a real or warm crystal may order its valleys otherwise. Excitons, spin–orbit coupling and the phonons' anharmonicity are left out.", "The thermal expansion is by the quasi-harmonic approximation to first order, in the learned potential PET-OMAD, on a structure that the potential relaxed and DFT didn't. Its strains are put on the cell that is given, and DFT gives their effect on the gap.", "Such potentials' expansions are typically 10 to 20% off measurement, and sometimes far more, and they often err on which axis expands more.", "The phonons were calculated in one supercell, of 64 atoms and with one wave vector for its electrons, and interpolated to a mesh of 14×14×14, with a correction for longer polar waves.", "The interpolation has the atoms' dipoles but not their quadrupoles, which overstates the piezoelectric coupling to sound, and can steepen the gap's fall by a few hundredths of a meV/K.", "With Te, spin–orbit coupling can change an edge and its shift.", "The vibrations are calculated without rVV10, in the cell that was relaxed with it.", "Fröhlich's binding, αħω, is what the field of the polar phonons alone would give a carrier at its band edge, and is only for comparison. Its mass is the square of the mean of √m over directions and over the edge's bands, a polar phonon's energy from the edge.", "The gap at 300 K is the ground state's gap without spin–orbit coupling plus the shift, so it has that gap's error.", "The remaining notes are on the crystal's structure and ground state.", "Without spin–orbit coupling, a narrow gap in r²SCAN+rVV10 of a compound of Sb, Te, Hg or Tl can be too wide as well as too narrow.", "With spin–orbit coupling a gap in r²SCAN+rVV10 is usually too narrow, so it needn't be nearer the real one than the gap without."], "structure": {"cell": {"a": 6.308, "c": 12.609}, "sites": [["Cd", "8d", 0.2721, 0.25, 0.125], ["Te", "4a", 0, 0, 0], ["Se", "4b", 0, 0, 0.5]], "relaxed_in": "r²SCAN+rVV10", "starting_structure": "a calculated one from the Alexandria database"}, "values": {"slope_at_300_K_meV_per_K": -0.32, "zero_point_shift_meV": -50, "shift_at_300_K_meV": -122, "change_from_0_to_300_K_meV": -72, "band_gap_at_300_K_in_r²SCAN+rVV10_eV": 0.91, "by_vibrations_at_a_fixed_lattice": {"slope_at_300_K_meV_per_K": -0.3, "zero_point_shift_meV": -41, "shift_at_300_K_meV": -112}, "by_thermal_expansion": {"slope_at_300_K_meV_per_K": -0.02, "zero_point_shift_meV": -8, "shift_at_300_K_meV": -9}, "valence_edge_at_a_fixed_lattice": {"at": "Γ", "slope_at_300_K_meV_per_K": 0.18, "zero_point_shift_meV": 26, "shift_at_300_K_meV": 67}, "conduction_edge_at_a_fixed_lattice": {"at": "Γ", "slope_at_300_K_meV_per_K": -0.12, "zero_point_shift_meV": -16, "shift_at_300_K_meV": -46}, "frohlich_coupling": {"hole": 0.77, "electron": 0.33}, "frohlich_binding_meV": {"hole": 18, "electron": 8}, "frohlich_mass_m_e": {"hole": 0.49, "electron": 0.092}, "mean_electronic_permittivity": 7.1, "mean_static_permittivity": 10.3, "mean_polar_phonon_meV": 23, "mean_phonon_meV": 14, "rms_displacement_along_one_axis_pm": {"Se": {"0 K": 4.6, "300 K": 12.8}, "Cd": {"0 K": 4.8, "300 K": 15.0}, "Te": {"0 K": 4.2, "300 K": 13.0}}, "volume_change_in_a_learned_potential_percent": {"0 K": 0.33, "300 K": 0.59}, "axes_change_at_300_K_in_a_learned_potential_percent": {"a": 0.09, "c": 0.41}}, "ground_state": {"method": "r²SCAN+rVV10", "program": "our DFT code", "energy_above_hull_meV_per_atom": 7, "band_gap_eV": 1.04, "band_gap_with_spin_orbit_eV": 0.85, "magnetic_order": "none"}, "notes_on_the_results": {"notes": ["A second learned potential, PET-MAD, gives its own expansion, likewise of a structure that it relaxed, which moves the gap by −5 meV at 0 K and +11 meV at 300 K, with a slope of −0.087 meV/K.", "Halving that mesh moves the shifts at 0 and 300 K by 13 and 3 meV, and the slope by 0.04 meV/K.", "In VASP's runs for the vibrations, the gap between the wave vectors of the ground state's edges is 1.06 eV before any shift."]}, "run_times": {"this_property": ["Our DFT code, r²SCAN single point (8 atoms, 5×5×5 k-mesh): 14 s on 4 vCPUs (AMD EPYC).", "Our DFT code, r²SCAN DFPT permittivity and Born charges with their ground state (8 atoms, 5×5×5 k-mesh, 7×7×7 k-mesh for the density and further k-points of its own for the field's response): 1.8 min on 16 vCPUs (AMD EPYC).", "The learned potential PET-OMAD, relaxation, and quasi-harmonic phonons in supercells (8-atom unit cell): 67 s on 4 vCPUs (Intel Xeon).", "Our DFT code, r²SCAN+rVV10 single point, 7 runs (8 atoms, 147 k-points): 15 to 18 s each on 4 vCPUs (AMD EPYC), summing to 1.8 min.", "Our DFT code, r²SCAN+rVV10 single point with band energies, 7 runs (8 atoms, 36 k-points, bands at 31 k-points): 15 to 20 s each on 4 vCPUs (AMD EPYC), summing to 2.0 min.", "The learned potential PET-MAD, relaxation, and quasi-harmonic phonons in supercells (8-atom unit cell): 1.9 min on 4 vCPUs (Intel Xeon)."]}}